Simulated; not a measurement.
{"formula": "VMo2", "space_group": "I4/mmm", "property": "Bader charges", "method": {"name": "r²SCAN, with Bader's analysis of the density", "program": "our DFT code", "known_error": "In our tests on over 100 crystals, our DFT code's and VASP's mean charges of an element differed by 0.01 e in the median, and by about 0.3 e at most, in perchlorates, where our DFT code's match a calculation with all the electrons."}, "notes": ["A Bader charge is not an oxidation state: in a salt it's usually smaller, and in an alloy it also counts how the atoms share the space.", "Our own script averages the atoms' charges, and gives any maximum of the density on a bond between two like atoms of a non-metal or metalloid to those atoms.", "Electrons between the atoms, as in an electride, count as an atom's unless the density has a maximum there."], "structure": {"cell": {"a": 3.092, "c": 9.264}, "sites": [["V", "2a", 0, 0, 0], ["Mo", "4e", 0, 0, 0.3344]], "relaxed_in": "r²SCAN", "starting_structure": "a calculated one from the Alexandria database"}, "values": {"mean_charges_e": {"V": 0.68, "Mo": -0.34}, "mean_basin_volumes_Å3": {"V": 10.8, "Mo": 16.7}}, "ground_state": {"method": "r²SCAN", "program": "our DFT code", "energy_above_hull_meV_per_atom": 0, "magnetic_order": "none"}, "run_times": {"this_property": ["Our DFT code, r²SCAN single point with Bader charges (3 atoms, 4,500 k-points): 13 s on 4 vCPUs (AMD EPYC)."]}}